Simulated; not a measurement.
{"formula": "ScAlB3", "space_group": "Cmcm", "property": "orbital make-up of the electronic states", "method": {"name": "r²SCAN, with Löwdin's projections of the states", "program": "our DFT code", "known_error": "In our tests on 61 crystals, our DFT code and VASP agreed within 0.05 eV on a centre and 1 point on a share nine times in ten, but another choice of orbitals often changes a share by 10 to 60% of itself, and typically moves a centre by 0.1 eV, or by 0.3 for an early metal's d and 0.7 for a metal's p."}, "notes": ["Our DFT code projects the states on free atoms' orbitals, made orthogonal by Löwdin's method, and our own script averages over energy, so counts and shares are approximate.", "A shell's centre is the mean energy of the middle 80% of its filled states, over all its element's atoms, and its marks are the means around their 10% and 90% points. Its count includes its share of the bonds, so a formally empty shell has one too.", "Energies are from the Fermi level, and states are counted down to −17 eV. A shell may have gaps between its marks, so its centre is a mean and needn't be a level. Weight in a distant band can pull a mark far out, and the centre too.", "Densities of states are of both spins, and are converged to about 5%, except beside narrow peaks and in dips. Those at the Fermi level are averaged over about 0.1 eV, so beside a steep edge they take in its tail.", "The rest of the states lies in shells that aren't named, such as most elements' outer s, or in no orbital, as between the atoms. Most metals' empty p shells aren't projected on, so their neighbours' counts and shares take in part of that weight.", "The d shell of Sc is wide enough to take in part of the neighbours' states, so its weight in the filled states and at the Fermi level can be too high."], "structure": {"cell": {"a": 3.471, "b": 18.224, "c": 3.129}, "sites": [["Sc", "4c", 0, 0.0744, 0.25], ["Al", "4c", 0, 0.7953, 0.25], ["B", "4c", 0, 0.3765, 0.25], ["B", "4c", 0, 0.4758, 0.25], ["B", "4c", 0, 0.6749, 0.25]], "relaxed_in": "r²SCAN", "starting_structure": "a calculated one from the Alexandria database"}, "values": {"filled_shells": {"Sc 3d": {"electrons_per_atom": 1.9, "centre_eV": -3.06, "lower_mark_eV": -8.6, "upper_mark_eV": -0.4}, "Al 3p": {"electrons_per_atom": 1.7, "centre_eV": -6.2, "lower_mark_eV": -12.0, "upper_mark_eV": -1.9}, "B 2p": {"electrons_per_atom": 2.6, "centre_eV": -4.47, "lower_mark_eV": -9.2, "upper_mark_eV": -1.5}}, "states_at_the_fermi_level_per_eV_per_atom": 0.21, "mean_states_per_eV_per_atom_in_ranges_from_the_fermi_level": {"−1.5 to 0 eV": 0.21, "−0.3 to 0 eV": 0.2, "0 to 0.3 eV": 0.18, "0 to 1.5 eV": 0.13}, "shares_at_the_fermi_level_percent": {"Sc 3d": 51, "B 2p": 32, "Al 3p": 7, "the rest": 10}, "states_at_the_fermi_level_per_eV_per_atom_of_its_element": {"Sc 3d": 0.54, "Al 3p": 0.076, "B 2p": 0.11}}, "ground_state": {"method": "r²SCAN", "program": "our DFT code", "energy_above_hull_meV_per_atom": 30, "magnetic_order": "none"}, "notes_on_the_results": {"notes": ["Within 1.5 eV of the Fermi level the density of states, per eV and atom and averaged over about 0.1 eV, is highest (0.23) at −1.05 eV. Within 1.5 eV of the Fermi level it is lowest (0.069) at +1.20 eV."]}, "run_times": {"this_property": ["Our DFT code, r²SCAN single point with density of states (10 atoms, 1,100 k-points, 7,581-point k-mesh for the density of states): 23 s on 16 vCPUs (Intel Xeon)."]}}